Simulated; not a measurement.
{"formula": "BaCaVO(PO4)2", "space_group": "P2_1/c", "property": "electronic permittivity and Born charges", "method": {"name": "HSE06 perturbation theory, with the ions held, on the structure from r²SCAN+U (U = 1 eV on V), in its magnetic order", "program": "dft", "known_error": "In our tests of HSE06 on 15 magnetic insulators, beside four in which it gave no value or didn't finish, the electronic permittivity was typically 6% from the measured one, and no crystal's mean error was much over 10%, except in two compounds of Eu, whose values were 20 and 51% too high."}, "notes": ["The indices and the reflectance, at normal incidence, hold well below the gap and above the vibrations, and the polarisability is by Clausius and Mossotti's relation. A single permittivity is a mean over directions, and the single index and the reflectance follow from the mean electronic permittivity. The principal indices are listed lowest first, and the birefringence is their spread.", "Tensors have x along a and y in the plane of a and b, and a Born tensor is that of the atom at its site's listed position, with a row for each direction of the field. An element's sites are numbered in the structure's order.", "The structure's stability wasn't tested in HSE06.", "The remaining notes are on the crystal's structure and ground state.", "r²SCAN+U can choose the wrong magnetic order, or give one to a crystal that really has none.", "A U can give moments to a compound with one d electron that really has none, as it does the metal SrVO₃, and VO₂, whose ions really pair."], "caution": "The crystal's structure or ground state is in some doubt; see the notes after the results.", "values": {"electronic_permittivity": 2.98, "refractive_index": 1.73, "principal_refractive_indices": [1.716, 1.723, 1.741], "birefringence": 0.024, "reflectance_below_the_gap": 0.071, "electronic_polarisability_Å3_per_formula_unit": 17.3, "electronic_permittivity_tensor": [[2.95, 0, 0.02], [0, 2.97, 0], [0.02, 0, 3.03]], "born_charges_e": [{"site": "Ba", "mean": 2.84, "tensor": [[2.85, 0.03, -0.27], [0.04, 2.97, 0.12], [-0.22, 0.07, 2.7]]}, {"site": "Ca", "mean": 2.52, "tensor": [[2.45, 0.07, -0.04], [0.02, 2.66, -0.02], [-0.15, 0.06, 2.43]]}, {"site": "V", "mean": 3.66, "tensor": [[3.56, -0.12, 0.04], [-0.2, 3.51, 0.17], [0.11, -0.28, 3.9]]}, {"site": "P1", "mean": 3.6, "tensor": [[3.84, -0.12, 0.51], [0.3, 3.57, 0.18], [0.39, 0, 3.39]]}, {"site": "P2", "mean": 3.45, "tensor": [[3.01, -0.23, 0.51], [-0.53, 3.25, -0.06], [0.38, 0.19, 4.1]]}, {"site": "O1", "mean": -1.75, "tensor": [[-1.38, -0.01, 0.01], [-0.03, -2.02, -0.51], [-0.06, -0.49, -1.84]]}, {"site": "O2", "mean": -1.7, "tensor": [[-1.49, 0.49, -0.05], [0.43, -2.15, -0.31], [0.1, -0.36, -1.47]]}, {"site": "O3", "mean": -1.92, "tensor": [[-1.8, 0.59, -0.84], [0.65, -1.85, 0.65], [-0.71, 0.52, -2.09]]}, {"site": "O4", "mean": -1.93, "tensor": [[-2.67, 0.7, -0.24], [0.86, -1.86, 0.19], [-0.25, 0.2, -1.25]]}, {"site": "O5", "mean": -1.72, "tensor": [[-1.75, -0.34, 0.05], [-0.27, -1.72, -0.13], [0.04, -0.16, -1.69]]}, {"site": "O6", "mean": -1.78, "tensor": [[-1.5, -0.5, -0.03], [-0.51, -2.29, -0.09], [0, 0.04, -1.54]]}, {"site": "O7", "mean": -1.59, "tensor": [[-1.99, -0.06, 1.11], [0.02, -0.79, 0], [1.16, 0.1, -2.0]]}, {"site": "O8", "mean": -1.91, "tensor": [[-1.47, -0.39, -0.91], [-0.38, -1.71, -0.5], [-1.04, -0.46, -2.55]]}, {"site": "O9", "mean": -1.78, "tensor": [[-1.67, -0.18, 0.14], [-0.06, -1.57, -0.35], [0.24, -0.36, -2.09]]}]}, "structure": {"cell": {"a": 7.307, "b": 7.053, "c": 14.474, "beta": 101.62}, "sites": [["Ba", "4e", 0.1211, 0.2347, 0.0718], ["Ca", "4e", 0.3114, 0.0193, 0.8395], ["V", "4e", 0.3456, 0.5155, 0.8323], ["P", "4e", 0.038, 0.7235, 0.1994], ["P", "4e", 0.3779, 0.7241, 0.9989], ["O", "4e", 0.0033, 0.6179, 0.6268], ["O", "4e", 0.1359, 0.5482, 0.1744], ["O", "4e", 0.1522, 0.7141, 0.7979], ["O", "4e", 0.1615, 0.1793, 0.2806], ["O", "4e", 0.2387, 0.5599, 0.9753], ["O", "4e", 0.2837, 0.5827, 0.4956], ["O", "4e", 0.4536, 0.5301, 0.7457], ["O", "4e", 0.4785, 0.201, 0.4076], ["O", "4e", 0.4868, 0.7208, 0.915]], "relaxed_in": "r²SCAN+U (U = 1 eV on V)", "starting_structure": "a measured one from the Crystallography Open Database"}, "ground_state": {"method": "r²SCAN+U", "program": "dft", "energy_above_hull_meV_per_atom": 0, "magnetic_order": "ferromagnetic", "kind_of_order_is_decided_in_this_method": false}, "notes_on_the_results": {"notes": ["The remaining notes are on the crystal's structure and ground state.", "The magnetic order is undecided, since the lowest states are too close to rank with confidence."]}, "run_times": {"this_property": ["HSE06 single point (56 atoms, 9 k-points, spin-polarised): 21 min on 16 vCPUs (Intel Xeon).", "HSE06 DFPT permittivity and Born charges with their ground state (56 atoms, 9 k-points, further k-points of its own for the field's response, spin-polarised): 35 min on 32 vCPUs (Intel Xeon).", "Together these used 24 vCPU-hours."]}}